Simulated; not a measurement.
{"formula": "Mo2C", "space_group": "P-31m", "property": "surface energy and work function", "of": {"face": "(1 0 -1 0)", "termination": "half a plane of Mo2C, with Mo2C at 1.51 Å beneath it as cut"}, "method": {"name": "r²SCAN on a slab", "program": "dft", "known_error": "In our r²SCAN tests, work functions were 0.2 eV too low on average and up to 0.7 (37 faces of 16 crystals), and five elements' mean surface energies within 21% of measurement; compounds' are untested."}, "notes": ["The surface stress is rough: in our test on one face of a metal, it went from 0.8 to 1.9 N/m with the mesh and the thickness.", "The cut leaves half of one plane on each side, and a face that ends in a whole plane can have very different values.", "The cut breaks 52.5 Mo–Mo (2.93 to 3.01 Å) and 16.1 Mo–C (2.10 to 2.11 Å) bonds per nm², for the two new faces together.", "The slab is bare and stoichiometric. A learned potential (PET-OMat) chose its cut and starting positions, from which r²SCAN relaxed it. A reconstruction may have been missed, and no other thickness was tried."], "structure": {"cell": {"a": 5.216, "c": 4.751}, "sites": [["Mo", "6k", 0.3334, 0, 0.2481], ["C", "1a", 0, 0, 0], ["C", "2d", "1/3", "2/3", 0.5]], "relaxed_in": "r²SCAN", "starting_structure": "a calculated one from the Open Quantum Materials Database", "slab": {"atoms": 54, "thickness_A": 13.6, "surface_cell": {"a": 5.22, "b": 9.5, "gamma": 90.0}}}, "values": {"surface_energy_J_per_m2": 3.09, "work_function_eV": 3.91, "tensile_surface_stress_averaged_over_directions_N_per_m": 1.7, "outer_atoms_move_out_from_slab_middle_A": {"C": 0.0, "Mo": -0.25}}, "measured": ["Measured on Mo2C (phase not stated): work function 4.74 eV."], "ground_state": {"method": "r²SCAN", "program": "dft", "energy_above_hull_meV_per_atom": 19, "magnetic_order": "none"}, "notes_on_the_results": {"notes": ["Another cut of this face gives 3.15 J/m², as the mean of its two sides.", "The remaining notes are on the crystal's structure and ground state.", "The crystal lies 19 meV per atom above another structure of this formula, one from the Materials Project in space group Pbcn."]}, "run_times": {"this_property": ["The learned potential PET-OMat, screening and relaxations of candidate slabs, 3 runs (at most 112 atoms): from 44 s (1 face) to 3.0 min (12 faces) on 16 vCPUs, summing to 4.6 min.", "r²SCAN relaxation in a fixed cell, 6 runs (cell with vacuum): from 55 s (27 atoms, 49 k-points, 5 steps) to 24 min (90 atoms, 18 k-points, 8 steps) on 16 vCPUs (AMD EPYC), summing to 40 min.", "r²SCAN single point, 12 runs: from 8 s (9 atoms, 1,694 k-points) to 5.3 min (90 atoms, 32 k-points, cell with vacuum) on 16 vCPUs, summing to 18 min.", "Together these used 17 vCPU-hours.", "These runs were for 6 cuts of its faces together."]}}